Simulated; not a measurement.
{"formula": "Bi2I4O13", "space_group": "P2_12_12_1", "property": "relaxed structure and ground state", "method": {"name": "PBEsol", "program": "dft", "in_general": "The crystal is relaxed with density functional theory in a plane-wave PAW code, using PBEsol, a GGA functional, with spin. DFT starts from a learned potential's guess (PET-MAD or PET-OMat) where that lies near the starting structure, and from the starting structure too where the guess goes far. A few collinear magnetic orders are tried wherever a moment survives, and the relaxation keeps the starting symmetry unless such an order lowers it. All this is at 0 K, for perfectly ordered crystals, without zero-point energy, spin–orbit coupling, a Hubbard U or long-range dispersion forces.", "caveats": ["Spin–orbit coupling, which is left out, may narrow this gap. In our tests on 266 insulators with bismuth, pooled over methods from PBE and r²SCAN to hybrids and G₀W₀, it took 0.45 eV off the gap in the median, and up to 1.7."]}, "values": {"volume_Å3_per_atom": 15.44, "density_g_per_cm3": 6.42, "formation_energy_eV_per_atom": -0.665, "band_gap_eV": 2.83, "least_direct_gap_eV": 2.83, "magnetic_order": "none"}, "structure": {"cell": {"a": 5.676, "b": 12.283, "c": 16.837}, "sites": [["Bi", "4a", 0.2154, 0.1518, 0.1743], ["Bi", "4a", 0.2406, 0.5111, 0.2017], ["I", "4a", 0.065, 0.1404, 0.9699], ["I", "4a", 0.1217, 0.5504, 0.929], ["I", "4a", 0.1881, 0.8284, 0.237], ["I", "4a", 0.2393, 0.8319, 0.9117], ["O", "4a", 0.0155, 0.071, 0.3986], ["O", "4a", 0.0414, 0.505, 0.5591], ["O", "4a", 0.0461, 0.6292, 0.4252], ["O", "4a", 0.0582, 0.173, 0.5538], ["O", "4a", 0.0697, 0.5384, 0.8211], ["O", "4a", 0.0992, 0.9465, 0.5485], ["O", "4a", 0.0875, 0.3308, 0.2009], ["O", "4a", 0.0896, 0.8453, 0.8144], ["O", "4a", 0.0978, 0.2943, 0.3901], ["O", "4a", 0.0889, 0.9837, 0.2237], ["O", "4a", 0.099, 0.1514, 0.817], ["O", "4a", 0.1374, 0.6672, 0.2638], ["O", "4a", 0.194, 0.7202, 0.5585]], "relaxed_in": "PBEsol", "starting_structure": "a measured one from the Crystallography Open Database", "before_relaxation": {"space_group": "P2_12_12_1", "cell": {"a": 5.683, "b": 12.394, "c": 16.849}, "sites": [["Bi", "4a", 0.216, 0.1559, 0.175], ["Bi", "4a", 0.2277, 0.5123, 0.2027], ["I", "4a", 0.0604, 0.1405, 0.97], ["I", "4a", 0.1202, 0.547, 0.9276], ["I", "4a", 0.1887, 0.8279, 0.2353], ["I", "4a", 0.236, 0.8325, 0.9115], ["O", "4a", 0.0286, 0.0683, 0.3987], ["O", "4a", 0.0369, 0.5066, 0.5579], ["O", "4a", 0.0416, 0.632, 0.4238], ["O", "4a", 0.0634, 0.1642, 0.5576], ["O", "4a", 0.0818, 0.537, 0.8196], ["O", "4a", 0.0861, 0.9418, 0.5498], ["O", "4a", 0.0867, 0.3312, 0.2025], ["O", "4a", 0.0867, 0.8439, 0.8164], ["O", "4a", 0.0963, 0.2881, 0.3918], ["O", "4a", 0.0968, 0.9816, 0.2249], ["O", "4a", 0.1012, 0.1552, 0.8149], ["O", "4a", 0.1296, 0.6646, 0.2623], ["O", "4a", 0.1964, 0.7158, 0.5593]]}}, "measured": ["Measured at 163 K: a = 5.683 Å, b = 12.394 Å and c = 16.849 Å (Cao et al., Inorganic Chemistry, 2011; COD 4327180). The relaxed volume is 1.1% smaller. In the measured cell, the relaxed fractional coordinates put every atom within 0.13 Å of its measured place."], "notes_on_the_results": {"notes": ["Relaxed Bi₂I₄O₁₃: space group P2_12_12_1, 76 atoms in the primitive cell, 15.44 Å³ per atom, 6.42 g/cm³", "Neighbours: Bi1 has 7 O at 2.26 to 2.66 Å [1 more O at 3.08 Å]. Bi2 has 8 O (5 at 2.26 to 2.38 and 3 at 2.67 to 2.87 Å). I1, I2 and I4 have 3 O at 1.83 to 1.88 Å [IO₃ trigonal pyramid]. I3 has 4 O at 1.83 to 2.05 Å. O1, O3 and O5 have 1 I at 1.85 to 1.88 Å and 1 Bi at 2.26 to 2.36 Å (I–O–Bi 118 to 142°). O2, O6 and O11 have 1 I at 1.83 to 1.84 Å and 1 Bi at 2.66 to 2.87 Å (I–O–Bi 115 to 119°). O4 and O9 have 1 I at 1.84 Å. O7, O10 and O12 have 1 I at 1.88 to 2.05 Å and 2 Bi at 2.26 to 2.38 Å. O8 has 1 I at 1.85 Å and 2 Bi at 2.61 and 2.67 Å. O13 has 1 I at 1.83 Å and 1 Bi at 2.56 Å (I–O–Bi 134°). The shortest Bi–Bi distance is 3.75 Å.", "Formation energy: −0.665 eV per atom, from rhombohedral Bi (space group R-3m), solid I₂ (space group Cmce) and O₂ molecules.", "Magnetism: no moments survive from a start with parallel spins.", "Band gap (PBEsol): 2.83 eV, direct, at Γ. Spin–orbit coupling, which is left out, may narrow this gap. In our tests on 266 insulators with bismuth, pooled over methods from PBE and r²SCAN to hybrids and G₀W₀, it took 0.45 eV off the gap in the median, and up to 1.7."]}, "run_times": {"this_calculation": ["The learned potential PET-MAD, first guess at the structure, which DFT may not use (76 atoms): 23 s on 4 vCPUs (AMD EPYC).", "PBEsol single point, 2 runs (76 atoms): 46 s (8 k-points, spin-polarised) and 87 s (40 k-points) on 16 vCPUs.", "PBEsol relaxation (76 atoms, 8 k-points, 11 steps): 98 s on 16 vCPUs (AMD EPYC).", "PBEsol single point with band energies, 2 runs (76 atoms, 8 k-points): 41 s (bands at 10 k-points) and 62 s (bands at 26 k-points) on 16 vCPUs.", "Together these used 91 vCPU-minutes."]}}